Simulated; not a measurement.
{"formula": "C12H14N8S2", "space_group": "C2/c", "property": "orbital make-up of the electronic states", "method": {"name": "r²SCAN+rVV10, with Löwdin's projections of the states", "program": "our DFT code", "known_error": "In our tests on 61 crystals, our DFT code and VASP agreed within 0.05 eV on a centre and 1 point on a share nine times in ten, but another choice of orbitals often changes a share by 10 to 60% of itself, and typically moves a centre by 0.1 eV, or by 0.3 for an early metal's d and 0.7 for a metal's p."}, "notes": ["Our DFT code projects the states on free atoms' orbitals, made orthogonal by Löwdin's method, and our own script averages over energy, so counts and shares are approximate.", "A shell's centre is the mean energy of the middle 80% of its filled states, over all its element's atoms, and its marks are the means around their 10% and 90% points. Its count includes its share of the bonds, so a formally empty shell has one too.", "Energies are from the valence-band top, and states are counted down to −12 eV. A shell may have gaps between its marks, so its centre is a mean and needn't be a level. Weight in a distant band can pull a mark far out, and the centre too.", "The shares of the highest filled and the lowest empty state are means over any states that are degenerate with them. Those within 0.3 eV can differ, since a flatter band nearby can outweigh that state.", "The rest of the states lies in shells that aren't named, such as most elements' outer s, or in no orbital, as between the atoms.", "The remaining notes are on the crystal's structure and ground state.", "In a crystal of molecules, the gap in r²SCAN+rVV10 was typically 35 to 45% narrower than by G₀W₀ in our tests."], "caution": "Some of these results are doubtful; see the notes after them.", "values": {"filled_shells": {"C 2p": {"electrons_per_atom": 2.8, "centre_eV": -5.0, "lower_mark_eV": -9.3, "upper_mark_eV": -1.4}, "H 1s": {"electrons_per_atom": 0.7, "centre_eV": -5.55, "lower_mark_eV": -9.5, "upper_mark_eV": -2.7}, "N 2p": {"electrons_per_atom": 3.1, "centre_eV": -4.53, "lower_mark_eV": -10.3, "upper_mark_eV": -1.5}, "S 3p": {"electrons_per_atom": 3.9, "centre_eV": -2.88, "lower_mark_eV": -6.8, "upper_mark_eV": -0.2}}, "shares_within_0.3_eV_of_the_valence_band_top_percent": {"S 3p": 50, "C 2p": 26, "N 2p": 21, "H 1s": 2, "the rest": 1}, "shares_within_0.3_eV_of_the_conduction_band_bottom_percent": {"N 2p": 43, "C 2p": 39, "S 3p": 8, "H 1s": 3, "the rest": 8}, "shares_of_the_highest_filled_state_percent": {"S 3p": 43, "C 2p": 36, "N 2p": 18, "H 1s": 2, "the rest": 1}, "shares_of_the_lowest_empty_state_percent": {"C 2p": 41, "N 2p": 41, "S 3p": 6, "H 1s": 3, "the rest": 9}}, "structure": {"cell": {"a": 17.781, "b": 7.473, "c": 13.661, "beta": 128.23}, "sites": [["C", "8f", 0.0023, 0.1065, 0.0851], ["C", "8f", 0.0798, 0.0998, 0.5382], ["C", "8f", 0.0829, -0.0066, 0.6245], ["C", "8f", 0.0891, 0.3777, 0.9647], ["C", "8f", 0.1443, 0.2902, 0.8399], ["C", "8f", 0.1715, 0.0139, 0.2573], ["H", "8f", 0.0033, 0.1883, 0.1515], ["H", "8f", 0.0227, 0.3012, 0.9147], ["H", "8f", 0.0798, 0.507, 0.9926], ["H", "8f", 0.1426, 0.1768, 0.5682], ["H", "8f", 0.1455, 0.3023, 0.0468], ["H", "8f", 0.1952, 0.1518, 0.287], ["H", "8f", 0.2296, 0.0635, 0.7722], ["N", "8f", 0.1159, 0.4091, 0.8852], ["N", "8f", 0.1232, 0.4255, 0.3524], ["N", "8f", 0.1531, 0.4464, 0.2879], ["N", "8f", 0.1675, 0.3794, 0.7778], ["S", "8f", 0.1507, 0.0628, 0.8659]], "relaxed_in": "r²SCAN+rVV10", "starting_structure": "a measured one from the Crystallography Open Database"}, "ground_state": {"method": "r²SCAN+rVV10", "program": "our DFT code", "energy_above_hull_meV_per_atom": 277, "magnetic_order": "none"}, "notes_on_the_results": {"notes": ["What a shell has below the lowest energy that is counted, as in the 2s bands of N, O and F, is left out, so its count can be short. That limit may run through a band here, so the marks and centres of N 2p may depend on it.", "The remaining notes are on the crystal's structure and ground state.", "Its volume ends 7% smaller than in the measured structure from which it began. The calculation leaves out thermal and zero-point expansion."]}, "run_times": {"this_property": ["Our DFT code, r²SCAN+rVV10 single point with density of states (72 atoms, 4×4×4 k-mesh, 9×9×9 k-mesh for the density of states): 8.1 min on 16 vCPUs (Intel Xeon)."]}}